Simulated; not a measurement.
{"formula": "PdGa2Al", "space_group": "Cmcm", "property": "Bader charges", "method": {"name": "r²SCAN, with Bader's analysis of the density", "program": "our DFT code", "known_error": "In our tests on over 100 crystals, our DFT code's and VASP's mean charges of an element differed by 0.01 e in the median, and by about 0.3 e at most, in perchlorates, where our DFT code's match a calculation with all the electrons."}, "notes": ["A Bader charge is not an oxidation state: in a salt it's usually smaller, and in an alloy it also counts how the atoms share the space.", "Our own script averages the atoms' charges, and gives any maximum of the density on a bond between two like atoms of a non-metal or metalloid to those atoms.", "Electrons between the atoms, as in an electride, count as an atom's unless the density has a maximum there."], "structure": {"cell": {"a": 3.723, "b": 8.756, "c": 8}, "sites": [["Pd", "4c", 0, 0.2113, 0.25], ["Ga", "8f", 0, 0.3613, 0.538], ["Al", "4c", 0, 0.9225, 0.25]], "relaxed_in": "r²SCAN", "starting_structure": "a calculated one from the Alexandria database"}, "values": {"mean_charges_e": {"Pd": -1.74, "Ga": 0.14, "Al": 1.46}, "mean_basin_volumes_Å3": {"Pd": 22.9, "Ga": 15.9, "Al": 10.4}}, "ground_state": {"method": "r²SCAN", "program": "our DFT code", "energy_above_hull_meV_per_atom": 106, "magnetic_order": "none"}, "run_times": {"this_property": ["Our DFT code, r²SCAN single point with Bader charges (8 atoms, 800 k-points): 36 s on 4 vCPUs (AMD EPYC)."]}}